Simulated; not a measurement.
{"formula": "Ba4Sn5Ge2", "space_group": "P2/m", "property": "optical response and colour of a metal", "method": {"name": "r²SCAN", "program": "dft", "known_error": "In our tests on 21 metals, its reflectance near 633 nm missed the measured one by 4 percentage points in the median, but by 19 to 28 in copper, TiN and AuAl₂, and in an earlier test by 38 in VN."}, "notes": ["The spectrum is that of independent particles, without local fields or spin–orbit coupling. The free electrons' damping isn't calculated, but taken as 0.1 eV. The transitions between bands are smeared by 0.1 eV, and their lifetimes, which would smooth peaks and dips, are left out.", "A reflectance is a flat surface's at normal incidence, and the colour is that of its mirror reflection in daylight. They and ε are means over polarisations. The film is free-standing and has that mean ε, and the sunlight is AM1.5G. The sphere is far smaller than the wavelength, and a value for a range is a mean over photon energy. The dip is the lowest clear local minimum from 390 to 750 nm, and its place is only rough.", "The lowest plasmon is taken as the first energy at which ε₁ rises through zero with an ε₂ under 2, or under 5 if that zero is sharp. The strongest peak of energy loss can lie far higher. Over 8 eV ε₁ often grazes zero, so the plasmon can be many eV wide, and another zero could have counted. Its energy hasn't been tested against measurement."], "structure": {"cell": {"a": 7.97, "b": 5.215, "c": 9.018, "beta": 90.83}, "sites": [["Ba", "2m", 0.2458, 0, 0.3786], ["Ba", "2m", 0.2792, 0, 0.8634], ["Sn", "1b", 0, 0.5, 0], ["Sn", "2n", 0.0815, 0.5, 0.6479], ["Sn", "2n", 0.3816, 0.5, 0.1251], ["Ge", "2n", 0.4226, 0.5, 0.6196]], "relaxed_in": "r²SCAN", "starting_structure": "a calculated one from the Alexandria database"}, "values": {"unscreened_plasma_energy_of_free_electrons_eV": 2.54, "least_unscreened_plasma_energy_over_polarisations_eV": 2.38, "polarisation_of_plasmon_and_onset": "in the direction in which the crystal conducts best", "lowest_plasmon_eV": 10.66, "interband_onset_eV": null, "reflectance_percent": {"450 nm": 44, "550 nm": 44, "633 nm": 46, "650 nm": 46}, "permittivity_at_633_nm": {"ε1": -0.83, "ε2": 16}, "dip_in_reflectance": {"wavelength_nm": 500, "reflectance_percent": 44}, "interband_ε2": {"0.5 eV": 45, "0.75 eV": 39, "1 eV": 27, "1.25 eV": 20, "1.5 eV": 19, "2 eV": 15, "3 eV": 11, "5 eV": 6.8}, "plasmonic_quality_−ε1/ε2_at_633_nm": 0.05, "colour_CIELAB": {"L*": 73, "a*": 1, "b*": 0, "C*": 1}, "sunlight_absorbed_by_an_opaque_piece_percent": 50, "daylight_through_a_10_nm_film_percent": 33, "width_of_hyperbolic_range_eV": 0.0, "absorption_of_a_small_sphere_in_water_um2_per_um3": {"400 to 700 nm": 15, "700 to 1350 nm": 7.9}, "mean_interband_ε2_from_800_to_2500_nm": 29}, "ground_state": {"method": "r²SCAN", "program": "dft", "energy_above_hull_meV_per_atom": 74, "magnetic_order": "none"}, "notes_on_the_results": {"notes": ["The free electrons' plasma energy is 2.54 eV (2.8 at 45° from c, 2.4 at 44° from a and 2.4 along b). The plasmon is given for light polarised in the direction in which the crystal conducts best. That polarisation's ε₁ first rises through zero at 0.37 eV, but with an ε₂ of 81 that is too damped to count as a plasmon. The lowest zero that is sharp, or has little loss, is the plasmon at 10.66 eV.", "For light polarised in the direction in which the crystal conducts best, the ε₂ of the transitions between bands is already over 1 at 0.3 eV, the lowest energy that is looked at, so no onset is given. A clear window, in which it stays under 1 just above the plasmon, is looked for only where the plasmon lies under 5 eV.", "At 633 nm, by axis, ε is −6.4 + 23i at 43° from c, 0.22 + 20i at 42° from a and 3.7 + 4.8i along b. Depending on the polarisation, the reflectance runs from 23 to 61%, a contrast of 38 points.", "The absorption of a small sphere of it in water has no strong, clear peak between 0.5 and 5 eV, but rises to 84 μm² per μm³ by 5 eV. The sphere's plasmon needs ε₁ near −3.5 and a small ε₂.", "From 0.34 eV to 5.30 eV, ε₁ is negative for one polarisation and positive for another. But to count as hyperbolic it has to be larger in size than ε₂ in both, and no such range is 0.05 eV wide. Within that stretch it comes nearest at 3.32 eV, where ε is −7.1 + 8.9i at 12° from c and 6.6 + 6.7i along b."]}, "run_times": {"this_property": ["r²SCAN single point with independent-particle optics (11 atoms, 168 k-points, 84-point k-mesh for the optics, 191 bands, k·p interpolation between the k-points): 58 s on 16 vCPUs (AMD EPYC)."]}}